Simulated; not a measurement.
{"formula": "Cr5RhIr6", "space_group": "Immm", "property": "electric field gradients and quadrupole couplings", "method": {"name": "r²SCAN", "program": "dft", "known_error": "These runs use the DFT code's usual PAW data, as the ground state did."}, "notes": ["The gradients are for atoms at rest. Vzz is the tensor's principal value of largest size. A coupling is the size of eQVzz/h, for the isotope's tabulated quadrupole moment Q (Stone, IAEA, INDC(NDS)-0833, 2021). A site's number counts its element's sites in the structure's order.", "Spin–orbit coupling is left out, which can move the gradients at and beside Ir. In our tests it moved some heavy elements' by next to nothing, and Bi's in Bi₂Se₃ by over half.", "The gradients are those of the magnetic state, whose order, uneven filling of the orbitals or slight distortion can give a site a gradient or an asymmetry that the structure's symmetry forbids. Where it makes a site's atoms differ, the largest is given. An NQR line leaves out the hyperfine field of that order, which would split it.", "The remaining notes are on the crystal's structure and ground state.", "r²SCAN can give a metal moments that are too large, or that the real one lacks, and can choose the wrong order.", "r²SCAN's large moments on Cr made several metals' volumes over 5% too large in our tests."], "caution": "Some of these results are doubtful; see the notes after them.", "structure": {"cell": {"a": 3.815, "b": 7.501, "c": 11.449}, "sites": [["Cr", "2a", 0, 0, 0], ["Cr", "4i", 0, 0, 0.3354], ["Cr", "4j", 0.5, 0, 0.1642], ["Rh", "2d", 0.5, 0, 0.5], ["Ir", "4h", 0, 0.252, 0.5], ["Ir", "8l", 0, 0.2497, 0.1666]], "relaxed_in": "r²SCAN", "starting_structure": "a calculated one from the Alexandria database"}, "values": {"sites": {"Cr1": {"Vzz_1e21_V_per_m2": 1.22, "asymmetry": 0.39, "isotope": "53Cr", "quadrupole_coupling_size_MHz": 4.41, "highest_NQR_line_MHz": 2.26}, "Cr2": {"Vzz_1e21_V_per_m2": -1.27, "asymmetry": 0.0, "isotope": "53Cr", "quadrupole_coupling_size_MHz": 4.6, "highest_NQR_line_MHz": 2.3}, "Cr3": {"Vzz_1e21_V_per_m2": -0.73, "asymmetry": 0.48, "isotope": "53Cr", "quadrupole_coupling_size_MHz": 2.66, "highest_NQR_line_MHz": 1.38}, "Rh": {"Vzz_1e21_V_per_m2": 3.66, "asymmetry": 0.55}, "Ir1": {"Vzz_1e21_V_per_m2": -4.7, "asymmetry": 0.96, "Vzz_axis": "along a", "isotope": "191Ir", "quadrupole_coupling_size_MHz": 92.7, "highest_NQR_line_MHz": 53.0}, "Ir2": {"Vzz_1e21_V_per_m2": 6.81, "asymmetry": 0.31, "Vzz_axis": "along b", "isotope": "191Ir", "quadrupole_coupling_size_MHz": 134, "highest_NQR_line_MHz": 68.2}}}, "ground_state": {"method": "r²SCAN", "program": "dft", "energy_above_hull_meV_per_atom": null, "magnetic_order": "antiferromagnetic"}, "notes_on_the_results": {"notes": ["By Löwdin's projections in the DFT code, Ir1's d orbitals hold 7.93 electrons, and dxy + dx²−y² − (dxz + dyz)/2 − dz² is +0.05, with z along the axis of Vzz; Ir2's d orbitals hold 7.93 electrons, and dxy + dx²−y² − (dxz + dyz)/2 − dz² is −0.08, with z along the axis of Vzz. These counts move charge from anions to cations, so they compare only between sites with like neighbours, and to about 0.03 electron. A positive imbalance makes Vzz more positive, but uneven p orbitals, which aren't counted, often outweigh it.", "The gradient at Ir1 and Ir2 is less sure than the known error says.", "At Cr1, Cr2, Cr3 and Rh, a coarser mesh of k-points may change the gradient by up to a quarter, or by 0.04 × 10²¹ V/m² where it is small.", "Where the asymmetry is near 1, Vzz's sign and axis say little.", "The remaining notes are on the crystal's structure and ground state.", "We don't give the energy above the hull, which is in doubt."]}, "run_times": {"this_property": ["r²SCAN single point with electric field gradients (24 atoms, 576 k-points, spin-polarised): 84 s on 16 vCPUs (Intel Xeon).", "r²SCAN single point with electric field gradients on a coarser k-mesh as a check (24 atoms, 270 k-points, spin-polarised): 1.9 min on 16 vCPUs (Intel Xeon).", "r²SCAN single point (24 atoms, 270 k-points, spin-polarised): 49 s on 16 vCPUs (AMD EPYC).", "Together these used 66 vCPU-minutes."]}}